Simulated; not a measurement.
{"formula": "LaFeC", "space_group": "C2/m", "property": "Bader charges", "method": {"name": "r²SCAN, with Bader's analysis of the density", "program": "our DFT code", "known_error": "In our tests on over 100 crystals, our DFT code's and VASP's mean charges of an element differed by 0.01 e in the median, and by about 0.3 e at most, in perchlorates, where our DFT code's match a calculation with all the electrons."}, "notes": ["A Bader charge is not an oxidation state: in a salt it's usually smaller, and in an alloy it also counts how the atoms share the space.", "Our own script averages the atoms' charges, and gives any maximum of the density on a bond between two like atoms of a non-metal or metalloid to those atoms.", "Electrons between the atoms, as in an electride, count as an atom's unless the density has a maximum there.", "The remaining notes are on the crystal's structure and ground state.", "r²SCAN puts the magnetic metals Cr, Fe and Co too low in energy beside many of their compounds, so one that has been made can seem unstable, most of all where that element is among its competing phases.", "r²SCAN can give a metal moments that are too large, or that the real one lacks, and can choose the wrong order."], "values": {"mean_charges_e": {"La": 1.28, "Fe": 0.22, "C": -1.51}, "mean_basin_volumes_Å3": {"La": 24.1, "Fe": 15.8, "C": 12.8}}, "structure": {"cell": {"a": 11.469, "b": 5.261, "c": 3.707, "beta": 109.2}, "sites": [["La", "4i", 0.1552, 0, 0.3944], ["Fe", "4i", 0.4253, 0, 0.1759], ["C", "4i", 0.3989, 0, 0.6464]], "relaxed_in": "r²SCAN", "starting_structure": "a calculated one from the Alexandria database"}, "ground_state": {"method": "r²SCAN", "program": "our DFT code", "energy_above_hull_meV_per_atom": 87, "magnetic_order": "antiferromagnetic"}, "run_times": {"this_property": ["Our DFT code, r²SCAN single point with Bader charges (12 atoms, 480 k-points, spin-polarised): 45 s on 16 vCPUs (AMD EPYC)."]}}